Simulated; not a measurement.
{"fragment": "SiBr3", "formula": "SiBr3", "face": "ScSi(010)", "about": "Part of a network of reactions for the thermal atomic layer deposition of ScSi on itself. The slab was cut from the crystal at rev-vdW-DF2's lattice (a = 3.975, b = 9.870, c = 3.658 Å), and is 7.6 Å thick, with its lowest 50% of atoms held and Sc and Si outermost. In rev-vdW-DF2 it had the lowest surface energy of 26 endings of 9 low-index faces that aren't polar, each in its smallest cell, at chemical potentials midway between those of the film's equilibria with its two neighbouring solids. In rev-vdW-DF2's tests of this slab with Cl, CO and an adatom, a finer k-mesh than the energies' moved an energy of adsorption by up to 0.01 eV (0.6%), a wider cell (where the site was the same) by 0.007 eV (0.3%), and more held layers by 0.02 eV (1.1%), where the percentages are of those energies' mean size. Its low work function can bring the program's warning of density in the vacuum, but 7.5 Å more vacuum moved the energies of HN(CH₃)₂, CH₃ and Br by at most 0.001 eV (0.1% of their binding).", "method": "Plane-wave PAW DFT. rev-vdW-DF2 made the structures and vibrations, from starts that learned potentials proposed, and r²SCAN+rVV10, optB88-vdW and RPBE are single points on those structures. optB88-vdW is close kin to rev-vdW-DF2, so their agreement shows little, and RPBE has no dispersion, so it binds large fragments too weakly. A star marks what is adsorbed. Each fragment is alone in its cell on a clean face, where a film that grows is crowded and rough. Energies are electronic, with no zero-point energy unless they say so. The slab is Sc32Si32, with its lowest 32 atoms held, in a cell of 1.16 nm² by 25 Å, with a dipole correction. Its k-mesh is 2×2 shifted for structures and 3×3 for energies, which are extrapolated from a Gaussian smearing of 0.2 eV. Each energy had a search for lower electronic states. rev-vdW-DF2's also tested for a magnet, and the other methods have spin only where it found one. Free molecules and solids were relaxed in rev-vdW-DF2 too, in cells and meshes of their own, and each method has one cutoff for them and the slab. Atoms count as bonded within 1.22 times the sum of their covalent radii plus 0.1 Å, and hollows of different stacking aren't told apart. Wavenumbers are with the slab held still, so by the reduced mass the stretch of a bond to one of its atoms is too low, by up to about half where that atom is much the lighter.", "search": "The learned potential PET-MAD relaxed 112 starts, which were made by docking it at random sites. It then tried 64 changes to the lowest. Another learned potential relaxed 144 more starts. DFT relaxed 5 of the proposed structures.", "known_errors": ["Against 9 binding energies of H, O and small molecules on Ru, Rh and Ir, derived from measurements, the mean absolute error was 0.33 eV (29% of the mean size) in rev-vdW-DF2, 0.49 (43%) in r²SCAN+rVV10, 0.33 (29%) in optB88-vdW and 0.29 (25%) in RPBE. In rev-vdW-DF2, all of them were too strong. RPBE's error is mostly that of NH₃ and two alkanes, which it binds too weakly or not at all. In rev-vdW-DF2, 7 differences between them of over 0.2 eV (0.61 on average) were 25% off, and 100% had the right sign. So rev-vdW-DF2 missed our pass mark (0.2 eV and 25%, with differences under 50% off and 85% right in sign). Trends between faces are barely tested. No measured case had a halogen, a precursor or a large ligand, or was on Mo or a compound.", "A random 75 early fragments were searched again, about three times as hard and from another seed. In rev-vdW-DF2 that found a state over 0.1 eV lower (3% of a mean formation energy) in 6 of them, by at most 0.8 eV. The larger ones among them had had about 50 to 65 starts on PET-MAD, where later ones have 112."], "first_starts_that_became_something_else_on_PET-MAD": {"3 Br* + Si*": 71, "SiBr* + 2 Br*": 2, "SiBr2* + Br*": 1}, "formation_energy_eV": {"reaction": "3 HBr(g) + SiH4(g) → SiBr3* + 3.5 H2(g)", "rev-vdW-DF2": -4.96, "r²SCAN+rVV10": -5.0, "optB88-vdW": -5.15, "RPBE": -3.77, "range": "1.38 eV, 29% of their mean size (0.19 eV without RPBE)", "signs": "agree"}, "in_rev-vdW-DF2": {"bonded": "Br to 2 Sc; Si to 1 Sc; Br to 1 Sc", "bonds_to_the_slab_Å": {"Br1–Sc(s)": [2.84, 2.9], "Si2–Sc(s)": [2.69], "Br4–Sc(s)": [2.72]}, "own_bonds_Å": {"Br1–Si2": 2.65, "Si2–Br3": 2.31, "Si2–Br4": 2.5}, "bader_charge_e": -1.12, "bader_charges_e": {"Br1": -0.64, "Si2": 0.77, "Br3": -0.63, "Br4": -0.63}, "work_function_eV": {"clean": 2.93, "with_it": 4.07}, "d_band_centre_of_the_bonded_atoms_when_clean_eV": 1.38, "largest_move_of_a_slab_atom_Å": 0.15, "wavenumbers_cm-1": "24 36 39 50 73 87 102 110 117 165 228 343", "poses_and_their_eV_above_it_on_the_structures_mesh": [["Br to 2 Sc; Si to 1 Sc; Br to 1 Sc", 0.0], ["Br to 1 Sc (×2); Br to 2 Sc", 0.22]], "structure_Å": "Br1 0.00 0.00 2.37; Si2 2.37 -1.18 2.22; Br3 2.95 -0.50 4.36; Br4 1.34 -3.38 2.79; Sc(s) 1.01 1.37 0.10; Sc(s) -1.36 -1.19 0.10; Sc(s) 3.95 -1.23 0.04; Sc(s) 1.50 -3.91 0.12"}, "run_times": ["a search for a fragment's poses with the learned potential PET-MAD (68 atoms): 389 s on 16 vCPUs (Intel Xeon).", "relaxations with a learned potential, and not DFT (68 atoms): 21 s on one shared H100.", "rev-vdW-DF2 relaxation of a slab, 6 runs (64 to 68 atoms): 46 to 126 s each on 16 vCPUs (AMD EPYC, Intel Xeon).", "rev-vdW-DF2 single point on a slab, with a search for lower electronic states, 3 runs (64 to 68 atoms): 26 to 242 s each on 16 vCPUs (AMD EPYC, Intel Xeon).", "r²SCAN+rVV10 single point on a slab, with a search for lower electronic states, 2 runs (64 to 68 atoms): 99 to 126 s each on 16 vCPUs (AMD EPYC).", "optB88-vdW single point on a slab, with a search for lower electronic states, 2 runs (64 to 68 atoms): 34 to 40 s each on 16 vCPUs (AMD EPYC).", "RPBE single point on a slab, with a search for lower electronic states, 2 runs (64 to 68 atoms): 33 to 48 s each on 16 vCPUs (AMD EPYC, Intel Xeon).", "rev-vdW-DF2 force constants of an adsorbate by finite differences in the DFT code (68 atoms): 438 s on 16 vCPUs (AMD EPYC)."]}